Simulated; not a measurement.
{"formula": "C22H16N2O14", "space_group": "P-1", "property": "band gap under pressure", "method": {"name": "r²SCAN+rVV10, from cells of slightly less and more volume with the shape and atoms relaxed, at 0 K", "program": "dft", "known_error": "In our tests of r²SCAN on nine mostly stiff crystals without moments, the gap's dE/d ln V was on average 1.0 eV from the measured one and its dE/dP 7 meV per GPa, though a soft crystal's error per GPa can be many times that."}, "notes": ["Its molecules, chains or layers are only weakly bound to one another, so the modulus, and any slope per GPa, is rough.", "The remaining notes are on the crystal's structure and ground state.", "In a crystal of molecules, the gap in r²SCAN+rVV10 was typically 35 to 45% narrower than by G₀W₀ in our tests."], "caution": "Some of these results are doubtful; see the notes after them.", "values": {"gap_slope_with_pressure_meV_per_GPa": 2.1, "gap_slope_with_log_volume_eV": -0.03, "least_direct_gap_slope_with_log_volume_eV": -0.14, "hydrostatic_bulk_modulus_GPa": 16.8}, "structure": {"cell": {"a": 7.714, "b": 7.996, "c": 8.558, "alpha": 78.73, "beta": 80, "gamma": 81.07}, "sites": [["C", "2i", 0.0257, 0.072, 0.3421], ["C", "2i", 0.0425, 0.1628, 0.4575], ["C", "2i", 0.1594, 0.5488, 0.0591], ["C", "2i", 0.2967, 0.4204, 0.991], ["C", "2i", 0.3185, 0.4193, 0.826], ["C", "2i", 0.3308, 0.9121, 0.8811], ["C", "2i", 0.4089, 0.3095, 0.0874], ["C", "2i", 0.4306, 0.7988, 0.1481], ["C", "2i", 0.4536, 0.3081, 0.7566], ["C", "2i", 0.4533, 0.799, 0.9832], ["C", "2i", 0.4679, 0.2982, 0.5832], ["H", "2i", 0.0438, 0.1245, 0.2147], ["H", "2i", 0.0611, 0.6281, 0.2542], ["H", "2i", 0.0801, 0.2913, 0.4291], ["H", "2i", 0.1299, 0.0792, 0.8782], ["H", "2i", 0.2302, 0.5052, 0.7517], ["H", "2i", 0.3243, 0.884, 0.2018], ["H", "2i", 0.3895, 0.8182, 0.5788], ["H", "2i", 0.3928, 0.3113, 0.2155], ["O", "2i", 0.029, 0.1776, 0.7251], ["O", "2i", 0.0821, 0.6689, 0.9759], ["O", "2i", 0.1328, 0.5233, 0.2191], ["O", "2i", 0.2068, 0.012, 0.958], ["O", "2i", 0.3442, 0.9152, 0.7358], ["O", "2i", 0.356, 0.3677, 0.4992], ["O", "2i", 0.3853, 0.7985, 0.4688], ["N", "2i", 0.0154, 0.0913, 0.6153]], "relaxed_in": "r²SCAN+rVV10", "starting_structure": "a measured one from the Crystallography Open Database"}, "ground_state": {"method": "r²SCAN+rVV10", "program": "dft", "energy_above_hull_meV_per_atom": 237, "band_gap_eV": 2.99, "magnetic_order": "none"}, "notes_on_the_results": {"notes": ["With 2% less and more volume (steps of 0.02 in ln V), and the shape and atoms relaxed, the pressure changes by +0.37 and −0.31 GPa, which is a bulk modulus of 16.8 GPa. Each 1% of volume changes a by 0.55%, b by 0.17% and c by 0.22%, and the angles too.", "The r²SCAN+rVV10 gap changes by +1 meV when squeezed and by −1 meV when stretched, so dE/d ln V is −0.03 eV and dE/dP is 2.1 meV per GPa.", "The least direct gap changes by +3 meV when squeezed and by −3 meV when stretched, so its dE/d ln V is −0.14 eV and its dE/dP is 8.3 meV per GPa.", "A slope of under 1 eV in the volume is within the method's error, so even its sign is unsure."]}, "run_times": {"this_property": ["r²SCAN+rVV10 relaxation in a fixed cell, 11 runs (54 atoms, 80 k-points): from 34 s (1 step) to 2.0 min (8 steps) on 16 vCPUs, summing to 12 min.", "r²SCAN+rVV10 single point with band energies, 3 runs (54 atoms, 3×3×3 k-mesh, bands at 55 k-points): 10 to 12 s each on 16 vCPUs (AMD EPYC), summing to 32 s.", "Together these used 3.4 vCPU-hours."]}}